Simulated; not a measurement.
{"formula": "La5Sb4As", "space_group": "I4/mmm", "property": "plasma frequency and Fermi velocity", "method": {"name": "r²SCAN+rVV10", "program": "The DFT code and BoltzTraP2 26.3.1", "known_error": "In our tests on 28 metals, its plasma frequencies missed the measured ones by 13% in the median and were mostly too high, most of all in the magnets Fe and FeSn, at 1.7 and 2.6 times the measured."}, "notes": ["BoltzTraP2 interpolated the bands from 1003 irreducible k-points. The sums over the Fermi surface are at 300 K, without spin–orbit coupling. The plasma frequency is Drude's, unscreened. All electrons are taken to have one mean free path λ, which isn't calculated. Correlations that make electrons heavier are left out."], "caution": "Some of these results are doubtful; see the notes after them.", "structure": {"cell": {"a": 4.574, "c": 32.286}, "sites": [["La", "2a", 0, 0, 0], ["La", "4e", 0, 0, 0.1999], ["La", "4e", 0, 0, 0.404], ["Sb", "4e", 0, 0, 0.0992], ["Sb", "4e", 0, 0, 0.3014], ["As", "2b", 0, 0, 0.5]], "relaxed_in": "r²SCAN+rVV10", "starting_structure": "a calculated one from the Alexandria database"}, "values": {"plasma_frequency_eV": 0.84, "rms_fermi_velocity_1e5_m_per_s": 3.57, "resistivity_times_mean_free_path_1e-16_ohm_m2": 271, "lowest_plasma_frequency_eV": 0.83, "highest_plasma_frequency_eV": 0.87, "resistivity_times_mean_free_path_along_best_axis_1e-16_ohm_m2": 261, "resistivity_times_mean_free_path_along_worst_axis_1e-16_ohm_m2": 276}, "ground_state": {"method": "r²SCAN+rVV10", "program": "dft", "energy_above_hull_meV_per_atom": 21, "magnetic_order": "none"}, "notes_on_the_results": {"notes": ["The plasma frequency is 0.83 eV in the ab plane and 0.87 along c, with a root mean square of 0.84. On their own k-mesh, these sums have 0.072 states per eV and atom at the Fermi level.", "The resistivity times λ is 276 × 10⁻¹⁶ Ω m² in the ab plane and 261 along c, with a harmonic mean of 271.", "In this method it has few carriers, whose number rests on a slight overlap of the bands, so these figures are only rough.", "The remaining notes are on the crystal's structure and ground state.", "The ground state's bands, in r²SCAN+rVV10, touch or overlap only slightly, and that functional can close a real gap."]}, "run_times": {"this_property": ["r²SCAN+rVV10 single point with band energies, 9 runs (10 atoms, 144 k-points): from 8 s (bands at 30 k-points) to 67 s (bands at 1,003 k-points) on 16 vCPUs (AMD EPYC), summing to 4.6 min.", "BoltzTraP2, band interpolation and Boltzmann transport, 5 runs (10 atoms, 12 bands): from 3 s (30 irreducible k-points) to 14 s (1,003 irreducible k-points) on 4 vCPUs (AMD EPYC), summing to 30 s.", "Together these used 76 vCPU-minutes."]}}